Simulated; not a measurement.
{"formula": "Rb2Sc2UTe6", "space_group": "C2/m", "property": "refractive index and optical absorption", "method": {"name": "r²SCAN+rVV10 by independent particles, moved to HSE06's gap, without excitons, local fields, phonons or spin–orbit coupling", "program": "dft", "known_error": "We have no test on magnets, and in our tests on 54 other crystals with direct gaps over 1.2 eV, it missed the refractive index measured below the gap by 3% on average."}, "notes": ["Spin–orbit coupling, which is left out, splits a partly filled f shell, and may change the gap and this spectrum markedly.", "The onsets share the error of HSE06's gap. We have no test on such magnets, and in our tests on four magnetic dioxides of actinides HSE06 missed the measured gap by 0.3 eV on average.", "The remaining notes are on the crystal's structure and ground state.", "A partly filled 5f shell has several states in r²SCAN, and a calculation can end in one that is up to 0.1 eV per atom above the lowest, with another gap and another ranking of the magnetic orders.", "The ground state's moments on uranium are the spins alone, without the orbital moments that spin–orbit coupling brings. The real moments on uranium, and their order, may be quite different, or they may vanish.", "Spin–orbit coupling, which is left out, splits the 5f bands of uranium, and may change the band gap markedly.", "With moments on an open 5f shell, the gap in r²SCAN+rVV10 was typically one to two thirds of HSE06's in our tests, both without spin–orbit coupling, which may narrow them.", "r²SCAN+rVV10 can choose the wrong magnetic order, or give one to a crystal that really has none."], "caution": "Some of these results are doubtful; see the notes after them.", "structure": {"cell": {"a": 7.44, "b": 12.834, "c": 8.924, "beta": 105.44}, "sites": [["Rb", "4g", 0, 0.1631, 0], ["Sc", "4h", 0, 0.3328, 0.5], ["U", "2c", 0, 0, 0.5], ["Te", "4i", 0.2853, 0, 0.3057], ["Te", "8j", 0.2373, 0.1707, 0.6947]], "relaxed_in": "r²SCAN+rVV10", "starting_structure": "a calculated one from the Alexandria database"}, "values": {"refractive_index_at_long_wavelengths": 2.51, "electronic_permittivity": 6.34, "refractive_index_at_589_nm": 2.78, "refractive_index_at_589_nm_by_polarisation": {"perpendicular to the ab plane": 2.47, "at 30° from a": 2.85, "at 30° from b": 3.01}, "birefringence_at_long_wavelengths": 0.313, "birefringence_at_589_nm": 0.543, "abbe_number": null, "onset_of_direct_absorption_at_1_per_μm_eV": 1.88, "onset_above_band_gap_eV": 0.09, "onset_of_direct_absorption_at_10_per_μm_eV": 2.61, "direct_absorption_at_589_nm_per_μm": 0.75, "efficiency_of_an_ideal_solar_cell_0.5_μm_thick_by_direct_absorption_percent": 20.5}, "ground_state": {"method": "r²SCAN+rVV10", "program": "dft", "energy_above_hull_meV_per_atom": 18, "magnetic_order": "antiferromagnetic"}, "notes_on_the_results": {"notes": ["Every transition is moved up by 1.08 eV, which makes the least direct gap 1.81 eV, as in HSE06. That is also its band gap, to within 0.02 eV. The spectrum's run in the DFT code moved the transitions up by 0.91 eV, and our own script moved them from there to HSE06's direct gap, keeping their dipoles and finding the change in ε₁ by the Kramers–Kronig relation.", "The transition across r²SCAN+rVV10's least direct gap is forbidden or nearly so: its Kane energy 2|p|²/m is under 0.01 eV. The first transition at that point whose mean Kane energy is 1 eV or more lies 0.97 eV higher.", "Some polarisation reaches 1 per μm at 1.83 eV, but from 2.11 to 2.27 eV none does, and only at 2.52 eV do they all. The first polarisation lies at 4° from a and the last nearly perpendicular to the ab plane, 88° apart. In between, the strongest absorption falls back to 0.31 per μm, at 2.20 eV.", "Up to 9 eV, the mean ε₂, smoothed by 0.1 eV, has 5 peaks, of which the lowest in energy and the most prominent are 0.50 at 2.0 eV, 9.8 at 3.5 eV, 7.2 at 5.4 eV and 6.6 at 7.6 eV.", "Light of 589 nm lies above the direct gap, so the index there is the real part of a complex one, which we haven't tested and which can change fast with the wavelength. The mean index rises by 0.3756 from 656 to 486 nm, for an Abbe number of 4.8, which doesn't count, since the crystal absorbs at or near those wavelengths.", "The mean indices, the absorption, its onsets and the efficiency are from n and k averaged over the three principal polarisations, whose permittivities are the eigenvalues of the complex tensor. The electronic permittivity is the mean of those eigenvalues in the static limit, and so needn't be the mean index squared. At 589 nm the three polarisations have indices of 2.47, 2.85 and 3.01, and coefficients 4πk/λ of 0.33, 1.2 and 0.73 per μm. The onsets that are given for single polarisations are for linear ones, which needn't be these. Where the polarisations differ much, a real film or powder can be far from their mean, depending on its grains' size and orientation.", "Sunlight (AM1.5G) offers 19.8 mA/cm² above the band gap of 1.80 eV, of which a film 500 nm thick on a mirror, with no reflection at its front, absorbs 15.0. With only the radiative loss of a perfect absorber with that gap, a film's efficiency would be 20.5%. That is as uncertain as the absorption near the edge.", "The shift exceeds the gap that it corrects, so the strength of the absorption near the edge is uncertain. Where that absorption is strong, the index is uncertain too, even at long wavelengths. In a magnet one shift for all transitions is crude, and those within an ion's own shell, which colour many such crystals, are missing. With uranium, spin–orbit coupling could lower the edge by anything from almost nothing to about 1.2 eV, and no value from this spectrum is corrected for that. If p, d or f levels of uranium and Te form a band edge, spin–orbit coupling mixes them, which can brighten a weak or forbidden transition, though not one that parity forbids, and can shrink the spread between polarisations. r²SCAN+rVV10 misplaces the f levels of uranium, so the transitions from or to them are unreliable.", "A weaker band lies below the main absorption, and the onset at 1 per μm may be either's.", "The HSE06 gap to which the spectrum is moved is itself unsure. Another state of the electrons lies only 0.3 meV per atom above the one that is taken, and has a gap of about 1.6 eV, so the shift hangs on a very small difference in energy."]}, "run_times": {"this_property": ["HSE06 single point with band energies, 2 runs (22 atoms, 12 k-points, bands at 7 k-points, spin-polarised): 57 to 91 min each on 32 vCPUs (Intel Xeon).", "PBEsol+U single point, 2 runs (22 atoms, 4 k-points, spin-polarised): 54 s to 11 min each on 4 vCPUs (Intel Xeon).", "PBEsol+U search for the lowest filling of the orbitals (22 atoms, 4 k-points, spin-polarised, light settings): 8.5 min on 4 vCPUs (Intel Xeon).", "r²SCAN+rVV10 single point with independent-particle optics, 2 runs (22 atoms, 64 k-points, spin-polarised): 17 min (1 k-point for the optics, 82 empty bands) and 2.2 h (182 empty bands, k·p interpolation between the k-points) on 16 vCPUs (Intel Xeon).", "Together these used 120 vCPU-hours.", "Of these, the runs added for an absorption spectrum (methods run: r²SCAN+rVV10) used 40 vCPU-hours.", "A calculation may also rest on runs that weren't added for it."]}}